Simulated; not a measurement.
{"material": "amorphous SiO₂/largely crystalline HfO₂ with an oxide layer of Pm, at 10.9×10¹⁴ cations/cm²", "family": "thinner and thicker dipole layers between amorphous silica and largely crystalline hafnia", "design": {"dopant": "Pm", "codopant": null, "share": 50, "cations": 12}, "added_cations_1e14_per_cm2": {"Pm": 10.88}, "method": "Learned potentials made this structure. NEP89 quenched the two films, and PET-MAD relaxed them, and then, with every mass set to 25 u, melted the middle of the stack at 5000 K, held it at 3200 K for 4.5 ps, cooled it to 1400 K in 9 ps and then to 100 K, and relaxed it. r²SCAN in our DFT code at 500 eV (PAW, Γ point, dipole correction) then relaxed it for up to 12 steps, towards 0.12 eV/Å. Atoms tagged 0 stayed where the potentials put them, and those tagged 2 moved as one body. The undoped stacks' and crystalline oxides' values were calculated beforehand in our DFT code, with the same PAW files. A threshold shift is the vacuum step of a blank, which is the same stack with a layer of HfO₂, less this stack's. The learned potential is poor for open 4f shells, so it melted La in place of Pm, and only the DFT relaxation tells the two apart. There Pm is trivalent, with its 4f electrons held in the core, so their levels are left out of the gap. The blank's layer has as many cations as this one. What HSE06 adds to the blank is taken from a blank with eight. No cell was tested for whether bonds still join the silica to the hafnia.", "check_against_measurements": "At this dose the method failed its check. With La, Al and Y, mean shifts from the blank were 0.37 V off, where predicting no shift gives 0.29, though the three came out in the measured order. From the stack with no layer, which wasn't the check's zero, they were 0.20 V off. The measured values were interpolated or scaled from other doses, and the other elements and quantities are unchecked at this one. No measured shift was compared for Pm.", "limits": "There is no silicon channel, gate metal or fixed charge, and the layer was put at the interface by hand. The potentials have no explicit long-range electrostatics. PET-MAD's energies favour large dipoles more than r²SCAN's do, so it probably exaggerates differences between layers. The slab's free faces can set its gap. The melt's height is fixed by an assumed volume for each oxide, which the added thickness mostly repeats.", "note": "This is one small glass. Its step scatters from glass to glass by 0.6 to 1.2 V, depending on the layer, so only the mean of many is a prediction. A state's shares are as our DFT code divides it among the atoms, and another division would give other shares.", "caution": "Some of these results are doubtful; see the notes after them.", "zero_of_the_shifts": "The blank only adds HfO₂ to HfO₂, which should shift nothing, yet its vacuum step lies 0.41 ± 0.05 V from that of the stack with no layer, for an unknown cause. So the zero of these shifts is unsure by about that much, and those from the blank were mostly more negative than the measured ones.", "threshold_shift_of_all_cells_V": {"mean": -0.833, "standard_error": 0.078, "cells": 128, "mean_from_the_stack_with_no_layer": -0.423}, "r2SCAN": {"vacuum_step_hafnia_less_silica_eV": -1.309, "slab_gap_eV": 3.571, "highest_filled_state_shares": {"O": 0.94, "Si": 0.0, "Hf": 0.03, "Pm": 0.03}, "lowest_empty_state_shares": {"O": 0.42, "Si": 0.0, "Hf": 0.56, "Pm": 0.02}, "threshold_shift_V": -0.716, "largest_force_left_eV_per_angstrom": 0.118, "dopants": {"Pm": {"effective_coordination_number": 5.55, "oxygen_bond_angstrom": 2.378, "share_of_its_oxygens_on_Si": 0.34, "share_of_its_oxygens_on_Hf": 0.5}}, "Si_O_Si_bridges": 43, "oxygens_on_one_Si": 10, "O_O_bonds": 0}, "structure_from_the_learned_potentials": {"cell_angstrom": [10.5, 10.5, 31.0], "elements": "O Si Si Si O O O Si O O O O O O O Si O O Si Si O O Si O O Si O O Si O Si O Si O Si O O O Si O O O O O Si Si O O O Si O O O O Si O O Si O O O O O Si O Si O Si Si Si O O O O O Hf O Hf O O Hf Hf Hf Hf Hf O O O Hf O O O O Hf O Hf O O O O O O O O O O O O O Hf O Hf Hf O Hf Hf O O O O Hf Hf O O O Hf O O Hf O Hf Hf Hf O O O Hf O O O O Hf O O Pm O O O O O O O O Pm O O Pm Pm O Pm O Pm O Pm Pm O Pm Pm O Pm Pm O O O", "tags": "111010100110101011000100100011101000011111101111011010101000010100111010111121111111212121222221221212221222122122211111211122211122221122122121111111111111111111111111111111", "positions_angstrom": [[2.138, 8.755, 13.763], [6.206, 9.928, 10.201], [2.382, 8.493, 12.194], [6.634, 8.382, 7.514], [8.726, 0.297, 14.485], [3.826, 2.789, 8.829], [9.835, 0.336, 11.35], [9.465, 2.589, 8.281], [0.504, 2.255, 7.818], [0.028, 3.658, 11.67], [1.077, 8.764, 11.262], [0.215, 10.23, 7.775], [5.909, 6.296, 11.395], [9.564, 5.928, 6.094], [7.244, 0.646, 10.48], [0.152, 10.073, 6.14], [4.235, 4.896, 13.174], [8.271, 2.052, 12.455], [8.408, 1.641, 5.845], [4.251, 2.934, 7.289], [5.741, 6.997, 7.516], [4.701, 0.0, 9.846], [5.97, 5.375, 7.436], [7.142, 5.053, 6.373], [7.788, 6.515, 9.693], [5.689, 0.572, 6.107], [8.088, 7.968, 6.97], [10.138, 7.206, 8.405], [3.327, 0.508, 10.604], [3.698, 1.965, 11.264], [6.76, 5.328, 10.356], [8.391, 1.663, 7.48], [4.134, 3.311, 10.394], [6.766, 9.087, 8.956], [2.854, 0.858, 6.152], [1.548, 0.157, 5.48], [4.211, 0.313, 5.437], [1.802, 0.71, 9.945], [9.267, 7.09, 9.769], [5.242, 3.784, 15.77], [5.61, 3.793, 10.918], [7.926, 2.828, 14.918], [3.107, 4.53, 10.808], [4.683, 4.481, 6.99], [10.056, 9.229, 11.534], [6.099, 7.602, 12.403], [2.723, 5.503, 16.173], [9.166, 2.317, 9.846], [3.076, 2.492, 6.227], [0.409, 4.044, 13.23], [10.073, 6.111, 10.795], [6.43, 4.784, 8.872], [9.133, 8.556, 10.421], [9.149, 4.119, 7.885], [9.464, 4.914, 11.664], [2.651, 0.53, 7.763], [2.856, 6.981, 11.817], [9.586, 7.378, 6.871], [9.504, 0.503, 5.446], [8.792, 3.213, 5.446], [6.974, 1.133, 5.256], [6.237, 8.998, 11.53], [6.045, 9.573, 6.601], [8.597, 1.342, 11.018], [5.433, 1.809, 7.143], [8.686, 4.574, 6.391], [9.772, 8.922, 13.067], [7.779, 1.505, 13.978], [3.062, 5.413, 12.182], [1.196, 0.878, 8.396], [8.636, 1.528, 18.161], [10.424, 8.464, 5.974], [8.33, 2.615, 22.04], [3.163, 2.738, 20.068], [1.425, 2.749, 22.064], [8.393, 8.66, 14.579], [10.142, 1.33, 23.929], [3.099, 4.109, 21.581], [4.868, 7.903, 22.114], [10.207, 2.735, 20.134], [4.924, 1.382, 20.311], [10.191, 4.23, 21.491], [10.211, 9.077, 21.649], [6.521, 9.157, 21.612], [6.642, 5.109, 25.317], [4.996, 5.17, 21.647], [4.893, 9.061, 25.682], [4.921, 2.658, 22.045], [4.893, 7.693, 24.211], [3.23, 7.992, 20.053], [3.137, 3.859, 23.731], [6.642, 6.577, 23.923], [10.145, 3.859, 23.734], [10.141, 5.108, 25.32], [3.14, 1.33, 23.926], [8.385, 1.58, 20.137], [4.889, 3.812, 25.682], [1.394, 9.058, 25.683], [9.774, 8.078, 15.776], [10.141, 6.578, 23.927], [4.865, 10.43, 21.782], [1.394, 3.811, 25.694], [1.391, 1.001, 25.744], [8.392, 1.004, 25.743], [3.0, 1.068, 14.819], [8.388, 6.256, 25.741], [6.649, 3.857, 23.734], [4.893, 1.002, 25.736], [8.3, 5.133, 21.262], [4.892, 2.443, 24.21], [6.649, 9.106, 23.728], [1.433, 1.374, 20.468], [1.391, 7.693, 24.209], [1.39, 6.254, 25.741], [8.392, 7.695, 24.209], [1.374, 6.778, 20.011], [0.944, 1.034, 18.57], [5.202, 1.104, 18.255], [3.159, 0.231, 19.987], [1.426, 7.896, 21.977], [10.142, 10.355, 25.314], [3.145, 9.313, 21.583], [1.406, 10.402, 21.822], [6.591, 2.855, 19.949], [3.143, 6.579, 23.927], [6.644, 10.358, 25.313], [10.144, 9.107, 23.727], [6.881, 0.235, 20.364], [6.68, 3.962, 21.653], [9.718, 0.128, 20.504], [1.391, 2.446, 24.218], [8.394, 2.447, 24.216], [3.141, 10.354, 25.313], [8.397, 3.813, 25.693], [2.349, 2.919, 17.048], [10.117, 7.897, 20.054], [3.141, 5.107, 25.318], [6.645, 1.329, 23.924], [8.346, 8.324, 22.093], [4.893, 6.255, 25.744], [8.395, 9.061, 25.684], [4.78, 6.688, 20.329], [3.141, 9.106, 23.726], [0.05, 5.229, 19.572], [4.697, 9.931, 14.288], [9.612, 5.086, 13.318], [1.769, 4.96, 13.146], [6.176, 1.339, 13.793], [3.093, 5.456, 19.874], [1.394, 5.269, 21.747], [1.059, 10.07, 16.229], [7.42, 7.327, 13.322], [3.251, 9.871, 11.798], [3.86, 4.549, 17.803], [7.911, 4.597, 11.341], [6.713, 9.295, 15.526], [8.262, 6.304, 19.046], [6.919, 2.854, 17.104], [4.848, 7.851, 13.354], [6.034, 9.241, 17.739], [5.711, 5.755, 18.805], [0.795, 0.337, 14.203], [0.65, 2.886, 14.284], [3.071, 3.416, 14.821], [10.068, 9.413, 17.955], [8.08, 8.328, 17.977], [2.895, 0.622, 17.329], [6.359, 4.077, 13.394], [1.3, 7.567, 18.138], [1.916, 7.614, 15.928], [10.499, 3.267, 17.821], [3.963, 9.11, 16.487], [8.492, 4.39, 17.687], [6.282, 8.036, 19.98]]}, "structure_after_r2SCAN": {"cell_angstrom": [10.5, 10.5, 31.0], "elements": "O Si Si Si O O O Si O O O O O O O Si O O Si Si O O Si O O Si O O Si O Si O Si O Si O O O Si O O O O O Si Si O O O Si O O O O Si O O Si O O O O O Si O Si O Si Si Si O O O O O Hf O Hf O O Hf Hf Hf Hf Hf O O O Hf O O O O Hf O Hf O O O O O O O O O O O O O Hf O Hf Hf O Hf Hf O O O O Hf Hf O O O Hf O O Hf O Hf Hf Hf O O O Hf O O O O Hf O O Pm O O O O O O O O Pm O O Pm Pm O Pm O Pm O Pm Pm O Pm Pm O Pm Pm O O O", "tags": "111010100110101011000100100011101000011111101111011010101000010100111010111121111111212121222221221212221222122122211111211122211122221122122121111111111111111111111111111111", "positions_angstrom": [[2.057, 8.755, 13.736], [6.184, 9.958, 10.176], [2.358, 8.452, 12.182], [6.634, 8.382, 7.514], [8.67, 0.346, 14.367], [3.826, 2.789, 8.829], [9.827, 0.413, 11.397], [9.465, 2.589, 8.281], [0.504, 2.255, 7.818], [-0.115, 3.757, 11.477], [1.053, 8.794, 11.256], [0.215, 10.23, 7.775], [5.758, 6.392, 11.21], [9.564, 5.928, 6.094], [7.235, 0.654, 10.464], [0.152, 10.073, 6.14], [4.14, 4.84, 13.131], [8.188, 2.142, 12.402], [8.408, 1.641, 5.845], [4.251, 2.934, 7.289], [5.741, 6.997, 7.516], [4.678, 0.026, 9.818], [5.97, 5.375, 7.436], [7.142, 5.053, 6.373], [7.783, 6.645, 9.584], [5.689, 0.572, 6.107], [8.088, 7.968, 6.97], [10.138, 7.206, 8.405], [3.287, 0.463, 10.589], [3.554, 1.923, 11.266], [6.779, 5.536, 10.264], [8.391, 1.663, 7.48], [4.054, 3.246, 10.4], [6.766, 9.087, 8.956], [2.854, 0.858, 6.152], [1.548, 0.157, 5.48], [4.211, 0.313, 5.437], [1.763, 0.664, 9.931], [9.267, 7.206, 9.759], [4.862, 3.572, 15.759], [5.516, 3.615, 10.957], [7.662, 2.832, 14.843], [3.048, 4.501, 10.736], [4.683, 4.481, 6.99], [10.04, 9.296, 11.492], [5.94, 7.632, 12.326], [2.691, 5.548, 16.022], [9.135, 2.318, 9.823], [3.076, 2.492, 6.227], [0.295, 3.914, 13.058], [9.952, 6.272, 10.892], [6.43, 4.784, 8.872], [9.139, 8.703, 10.314], [9.149, 4.119, 7.885], [9.345, 5.016, 11.677], [2.651, 0.53, 7.763], [2.708, 6.907, 11.799], [9.586, 7.378, 6.871], [9.504, 0.503, 5.446], [8.792, 3.213, 5.446], [6.974, 1.133, 5.256], [6.184, 9.044, 11.509], [6.045, 9.573, 6.601], [8.567, 1.379, 11.006], [5.433, 1.809, 7.143], [8.686, 4.574, 6.391], [9.684, 8.923, 12.99], [7.671, 1.516, 13.896], [2.97, 5.342, 12.128], [1.196, 0.878, 8.396], [8.317, 1.57, 17.858], [10.424, 8.464, 5.974], [8.015, 2.573, 21.704], [2.876, 2.691, 19.718], [1.141, 2.691, 21.729], [8.207, 8.721, 14.428], [9.831, 1.286, 23.58], [2.802, 4.054, 21.262], [4.586, 7.831, 21.765], [9.908, 2.628, 19.858], [4.65, 1.328, 20.001], [9.887, 4.169, 21.164], [9.881, 8.983, 21.293], [6.207, 9.085, 21.244], [6.331, 5.065, 24.969], [4.684, 5.13, 21.385], [4.582, 9.017, 25.334], [4.616, 2.61, 21.699], [4.582, 7.649, 23.863], [2.923, 7.898, 19.749], [2.826, 3.815, 23.383], [6.33, 6.533, 23.574], [9.834, 3.814, 23.386], [9.83, 5.064, 24.972], [2.828, 1.286, 23.578], [8.092, 1.502, 19.816], [4.578, 3.768, 25.334], [1.083, 9.014, 25.335], [9.517, 8.178, 15.65], [9.83, 6.534, 23.579], [4.566, 10.362, 21.464], [1.082, 3.767, 25.346], [1.08, 0.957, 25.396], [8.08, 0.96, 25.394], [2.868, 1.07, 14.714], [8.077, 6.212, 25.393], [6.338, 3.813, 23.386], [4.582, 0.958, 25.388], [8.01, 5.096, 20.906], [4.581, 2.399, 23.862], [6.338, 9.062, 23.38], [1.185, 1.334, 20.115], [1.08, 7.649, 23.86], [1.079, 6.21, 25.393], [8.081, 7.651, 23.861], [1.092, 6.687, 19.71], [0.64, 0.987, 18.26], [4.919, 1.156, 17.942], [2.9, 0.172, 19.638], [1.125, 7.836, 21.653], [9.83, 10.311, 24.966], [2.839, 9.248, 21.228], [1.078, 10.32, 21.405], [6.315, 2.783, 19.63], [2.832, 6.534, 23.578], [6.333, 10.314, 24.965], [9.833, 9.063, 23.379], [6.541, 0.16, 19.98], [6.382, 3.946, 21.288], [9.314, -0.033, 20.126], [1.08, 2.402, 23.87], [8.082, 2.403, 23.867], [2.83, 10.31, 24.965], [8.086, 3.768, 25.344], [1.942, 2.968, 16.817], [9.817, 7.75, 19.743], [2.829, 5.063, 24.97], [6.334, 1.285, 23.575], [8.016, 8.232, 21.742], [4.582, 6.211, 25.396], [8.084, 9.017, 25.336], [4.498, 6.599, 20.005], [2.83, 9.062, 23.378], [-0.201, 5.097, 19.245], [4.57, 10.01, 14.187], [9.556, 4.999, 13.315], [1.684, 4.793, 13.044], [6.084, 1.284, 13.58], [2.819, 5.384, 19.566], [1.094, 5.209, 21.44], [1.012, 9.921, 16.115], [7.248, 7.319, 13.231], [3.242, 9.817, 11.768], [3.593, 4.388, 17.61], [7.779, 4.75, 11.337], [6.532, 9.453, 15.335], [7.979, 6.283, 18.742], [6.684, 2.986, 16.971], [4.656, 7.927, 13.224], [5.932, 9.431, 17.533], [5.541, 5.495, 18.658], [0.683, 0.22, 14.144], [0.53, 2.669, 14.003], [2.836, 3.426, 14.718], [9.918, 9.23, 17.699], [7.848, 8.32, 17.775], [2.654, 0.704, 17.089], [6.155, 3.831, 13.134], [1.036, 7.512, 17.861], [2.117, 7.713, 15.885], [10.182, 3.247, 17.636], [3.872, 9.181, 16.367], [8.266, 4.486, 17.399], [5.892, 8.025, 19.571]]}, "notes_on_the_results": {"known_limit": "Where our DFT code holds a lanthanide's 4f shell in the core, it uses pslibrary's PAW files with an added f projector. That projector was set by agreement with VASP, so a repeat in VASP isn't wholly independent. "}, "run_times": ["melt and quench of 2 cells with the learned potential PET-MAD, 64 runs (174 atoms): 4,081 to 6,000 s each on 4 vCPUs (AMD EPYC).", "r²SCAN relaxation in our DFT code, 128 runs (174 atoms): 169 to 997 s each on 16 vCPUs (AMD EPYC, Intel Xeon).", "HSE06 single point in our DFT code, 4 runs (174 atoms): 548 to 1,548 s each on 16 vCPUs (AMD EPYC, Intel Xeon)."]}